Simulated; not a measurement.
{"formula": "Rb6SeBr2Cl2", "space_group": "C2/m", "property": "relaxed structure and formation energy", "method": {"name": "r²SCAN+rVV10", "program": "dft"}, "notes": ["A learned potential took the relaxation's first steps, and DFT finished it. No distortion of lower symmetry was looked for, except any that an order of spins or orbitals brings, so the crystal may be unstable against one.", "The hull is built from a list of measured and predicted phases of these elements, in the same method. Most of those were relaxed by a learned potential and then loosely by DFT, which in a few left the potential's cell as it was.", "A label such as Rb1 counts that element's sites, in the structure's order.", "The formation energy is relative to bcc Rb, trigonal Se, solid Br₂ and Cl₂ molecules.", "Our list of phases has no other structure of this formula, so none was compared.", "The gap in r²SCAN+rVV10 is typically 20 to 30% too narrow, by our tests."], "values": {"formation_energy_eV_per_atom": -1.827, "energy_above_hull_meV_per_atom": 69, "cohesive_energy_eV_per_atom": 3.03, "band_gap_eV": 1.81, "gap_is_direct": true, "least_direct_gap_eV": 1.81, "density_g_per_cm3": 2.9, "volume_Å3_per_atom": 42.79, "magnetic_order": "none", "dimensions_of_bonding": 3, "is_polar": false, "nearest_neighbours_Å": {"Rb–Cl": 3.23, "Rb–Se": 3.23, "Rb–Br": 3.44}, "neighbours": {"Rb1": "1 Se at 3.23 Å, 2 Cl at 3.30 Å and 2 Br at 3.49 Å [RbSeCl₂Br₂ square pyramid]", "Rb2": "2 Cl at 3.23 and 3.35 Å, 1 Se at 3.32 Å and 2 Br at 3.44 and 3.47 Å [RbCl₂SeBr₂ square pyramid]", "Se": "6 Rb (2 at 3.23 and 4 at 3.32 Å)", "Br": "6 Rb (2 at 3.44, 2 at 3.47 and 2 at 3.49 Å)", "Cl": "6 Rb (2 at 3.23, 2 at 3.30 and 2 at 3.35 Å)"}, "lowest_mixture_of_other_formulas": [{"formula": "RbBr", "space_group": "Pm-3m", "share_of_atoms": 0.364, "formation_energy_eV_per_atom": -1.985, "structure_is_from": "the Materials Project"}, {"formula": "RbCl", "space_group": "Pm-3m", "share_of_atoms": 0.364, "formation_energy_eV_per_atom": -2.282, "structure_is_from": "the Materials Project"}, {"formula": "Rb2Se", "space_group": "Pnma", "share_of_atoms": 0.273, "formation_energy_eV_per_atom": -1.264, "structure_is_by_analogy": true}], "energy_above_that_mixture_meV_per_atom": 69}, "structure": {"cell": {"a": 8.287, "b": 14.513, "c": 8.321, "beta": 109.82}, "sites": [["Rb", "4i", 0.2396, 0, 0.7648], ["Rb", "8j", 0.2287, 0.1748, 0.2191], ["Se", "2a", 0, 0, 0], ["Br", "4h", 0, 0.1734, 0.5], ["Cl", "4g", 0, 0.3419, 0]], "relaxed_in": "r²SCAN+rVV10", "before_relaxation": {"source": "a calculated one from the Alexandria database", "space_group": "C2/m", "cell": {"a": 8.554, "b": 14.713, "c": 8.601, "beta": 110.22}, "sites": [["Rb", "4i", 0.2339, 0, 0.7734], ["Rb", "8j", 0.2245, 0.1747, 0.2186], ["Se", "2a", 0, 0, 0], ["Br", "4h", 0, 0.1739, 0.5], ["Cl", "4g", 0, 0.3414, 0]]}}, "notes_on_the_results": {"notes": ["The RbBr in the mixture lies 3 meV per atom below its usual form, which is in space group Fm-3m (COD 9009737).", "The RbCl in the mixture lies 5 meV per atom below its usual form, which is in space group Fm-3m (COD 9009736).", "The Rb₂Se in the mixture lies 3 meV per atom below a measured form, which is in space group Fm-3m (COD 1535077).", "No moments survive from a start with parallel spins.", "The band gap is direct, at Γ. The valence bands are as high at the zone-boundary point k = (0, 1, 0), to within 0.01 eV. Here k is in the reciprocal axes of the conventional cell."], "on_the_method": {"known_error": "On compounds with a large volume per atom in our tests, it missed measured formation enthalpies by 0.06 eV per atom and volumes by 1.7% on average. Its competing phases and elements may have used any of our builds. Put on one zero, their energies agreed within 0.13 meV per atom in nine of ten, but about one magnetic run in fifty ended in another state."}}, "run_times": {"relaxation_and_ground_state": ["The learned potential PET-MAD, first guess at the structure, which DFT may not use (11 atoms): 23 s on 4 vCPUs (Intel Xeon).", "r²SCAN+rVV10 single point (11 atoms, 3×3×3 k-mesh, spin-polarised): 14 s on 4 vCPUs (Intel Xeon).", "r²SCAN+rVV10 relaxation, 2 runs (11 atoms): 10 s (3×3×3 k-mesh, 5 steps) and 10 s (100 k-points, 2 steps) on 16 vCPUs (Intel Xeon).", "r²SCAN+rVV10 single point with band energies, 2 runs (11 atoms, 3×3×3 k-mesh): 6 s (bands at 21 k-points) and 8 s (bands at 75 k-points) on 16 vCPUs (Intel Xeon).", "Together these used 12 vCPU-minutes."]}}